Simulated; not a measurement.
{"formula": "GdYbS3", "space_group": "Cmcm", "property": "altermagnetism and spin splitting", "method": {"name": "r²SCAN", "program": "dft", "known_error": "Its classing of a given order agreed with a second analysis for all 137 antiferromagnets in our tests, so it is as sure as the calculated order and structure."}, "notes": ["These values belong to the calculated collinear order, which may well not be the real one, and another order would have others.", "In the calculated order, spins are opposed in all of the Gd–Gd pairs at 3.82 Å and in all of the Yb–Yb pairs at 3.82 Å. The real crystal's pattern can be another.", "The values leave out spin–orbit coupling.", "The remaining notes are on the crystal's structure and ground state.", "r²SCAN binds trivalent Yb too weakly, by about 0.6 eV for each Yb atom beyond its usual error, and divalent YbCl₂ by 0.4, in our tests against measurement. It also puts Yb's filled 4f levels too high, which narrows the gap of a compound of divalent Yb or closes it.", "Beside the open 4f shell of trivalent Ce, Eu or Yb, the gap in r²SCAN usually opens at the 4f levels, and was 4 to 8 times too narrow in our tests on five oxides.", "r²SCAN can choose the wrong magnetic order, or give one to a crystal that really has none."], "caution": "The crystal's structure or ground state is in some doubt; see the notes after the results.", "structure": {"cell": {"a": 3.824, "b": 12.53, "c": 9.428}, "sites": [["Gd", "4c", 0, 0.2514, 0.25], ["Yb", "4a", 0, 0, 0], ["S", "4c", 0, 0.9072, 0.25], ["S", "8f", 0, 0.3554, 0.5695]], "relaxed_in": "r²SCAN", "starting_structure": "a guess, made by putting other elements into another crystal's structure, and relaxing or resizing it with learned potentials"}, "values": {"is_altermagnet": false, "largest_spin_moment_within_a_sphere_μB": 6.97, "best_other_order_less_best_altermagnet_meV_per_magnetic_atom": -7.6}, "ground_state": {"method": "r²SCAN", "program": "dft", "energy_above_hull_meV_per_atom": 54, "magnetic_order": "antiferromagnetic", "kind_of_order_is_decided_in_this_method": false}, "notes_on_the_results": {"notes": ["It isn't an altermagnet, since a translation takes one spin's atoms to the other's, which makes the two spins' bands the same at every k-point. Of the orders that were searched, the best altermagnet lies 7.6 meV per Gd or Yb atom higher. That compares the best order of each sort on the structure and k-points of the search's rougher runs, and so leaves out what each gains by relaxing.", "The remaining notes are on the crystal's structure and ground state.", "Learned potentials relaxed some other structures of this formula and put them higher, and DFT didn't calculate them, so one may still be lower.", "The magnetic order is undecided, since the lowest states are too close to rank with confidence."]}}